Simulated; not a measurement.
{"formula": "Sr2LaSbO6", "space_group": "R-3", "property": "dielectric response", "method": {"name": "r²SCAN perturbation theory, at 0 K", "program": "dft", "known_error": "In our tests against measurements, in r²SCAN, electronic permittivities of main-group and closed-shell compounds were typically 4% too high (65 crystals), and static ones under 20 were 4% off (85, mostly measured at room temperature)."}, "notes": ["The indices and the reflectance, at normal incidence, hold well below the gap and above the vibrations, and the polarisability is by Clausius and Mossotti's relation. A single permittivity is a mean over directions, and the single index and the reflectance follow from the mean electronic permittivity. The principal indices are listed lowest first, and the birefringence is their spread.", "Tensors have x along a and y in the plane of a and b, and a Born tensor is that of the atom at its site's listed position, with a row for each direction of the field.", "The listed frequencies are harmonic, at Γ and transverse, with each degenerate set given once. Stability away from Γ wasn't calculated.", "The values leave out spin–orbit coupling.", "The remaining notes are on the crystal's structure and ground state.", "The gap in r²SCAN is typically 20 to 30% too narrow, by our tests."], "caution": "The crystal's structure or ground state is in some doubt; see the notes after the results.", "structure": {"cell": {"a": 6.062, "c": 14.357}, "sites": [["Sr", "6c", 0, 0, 0.2623], ["La", "3a", 0, 0, 0], ["Sb", "3b", 0, 0, 0.5], ["O", "18f", 0.0404, 0.433, 0.2475]], "relaxed_in": "r²SCAN", "starting_structure": "a calculated one from the Open Quantum Materials Database"}, "values": {"static_permittivity": 19.6, "electronic_permittivity": 3.76, "ionic_permittivity": 15.8, "refractive_index": 1.94, "principal_refractive_indices": [1.911, 1.953, 1.953], "birefringence": 0.041, "reflectance_below_the_gap": 0.102, "electronic_polarisability_Å3_per_formula_unit": 17.4, "static_permittivity_tensor": [[16.0, 0, 0], [0, 16.0, 0], [0, 0, 26.6]], "electronic_permittivity_tensor": [[3.81, 0, 0], [0, 3.81, 0], [0, 0, 3.65]], "born_charges_e": [{"site": "Sr", "mean": 2.45, "tensor": [[2.52, 0.02, 0], [-0.02, 2.52, 0], [0, 0, 2.32]]}, {"site": "La", "mean": 4.24, "tensor": [[4.5, -0.35, 0], [0.35, 4.5, 0], [0, 0, 3.73]]}, {"site": "Sb", "mean": 4.96, "tensor": [[4.85, 0.35, 0], [-0.35, 4.85, 0], [0, 0, 5.19]]}, {"site": "O", "mean": -2.35, "tensor": [[-2.57, -0.44, 0.58], [-0.43, -2.23, 0.41], [0.65, 0.39, -2.26]]}], "infrared_active_frequencies_cm-1": [97, 139, 160, 182, 235, 318, 323, 350, 571, 577], "permittivity_that_each_adds": [5.12, 2.25, 1.44, 3.17, 0.12, 0.01, 0.74, 1.97, 0.35, 0.64], "other_optical_frequencies_cm-1": [92, 98, 175, 269, 366, 398, 524, 712], "highest_polar_longitudinal_frequency_cm-1": 688}, "measured": ["Measured on Sr2LaSbO6 (cubic): static permittivity 13.6 (at 1 MHz)."], "ground_state": {"method": "r²SCAN", "program": "dft", "energy_above_hull_meV_per_atom": 12, "magnetic_order": "none"}, "notes_on_the_results": {"notes": ["Of the 15.8 that the ions add to the mean permittivity, 5.12 comes from the vibration at 97 cm⁻¹ (kinetic energy 62% Sr and 25% O), 3.17 from that at 182 cm⁻¹ (60% La and 28% O) and 2.25 from that at 139 cm⁻¹ (55% Sr, 24% O and 13% Sb). The polar vibrations' mean frequency, weighted by what each adds and taken over inverse squares, is 137 cm⁻¹.", "The lowest optical vibration's kinetic energy is 64% O and 36% Sr, and the highest one's 100% O.", "The structure's symmetry forbids piezoelectricity.", "The remaining notes are on the crystal's structure and ground state.", "The crystal lies 12 meV per atom above another structure of this formula, one from the Materials Project in space group P2_1/c."]}, "run_times": {"this_property": ["r²SCAN DFPT Γ-point phonons, permittivity and Born charges with their ground state (10 atoms, 4×4×4 k-mesh, further k-points of its own for the field's response): 11 s on 16 vCPUs (AMD EPYC)."]}}